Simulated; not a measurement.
{"formula": "Ba3NiTa2O9", "space_group": "P-3m1", "property": "surface energy and band edges", "of": {"face": "(1 0 -1 1)", "terminations": ["half a plane of NiO2, with BaO at 0.69 Å beneath it as cut", "half a plane of NiO2, with BaO at 0.69 Å beneath it as cut"]}, "method": {"name": "r²SCAN+U (U = 2.4 eV on Ni) on a slab, with HSE06 for the band edges that are marked so", "program": "dft", "known_error": "Magnets with a gap are untested, and on ten faces of other crystals ionisation energies were on average 0.8 eV too low in r²SCAN and 0.4 eV off in HSE06, and up to 1.7 and 1.1 too low. No slab in those tests had a U."}, "notes": ["The slab was started in the crystal's magnetic order, and no other was tried at the face.", "The band edges are the crystal's own, and leave out the face's states in the gap, which either side may hold.", "The moments are sizes, for each element's outermost atoms, however deep those lie. Each is within a sphere whose radius is about 0.4 of its atom's shortest bond, so a change in that bond at the face changes the value by that alone.", "The cut leaves half of one plane on each side, and a face that ends in a whole plane can have very different values.", "The cut breaks 24.0 Ba–O (2.87 to 2.92 Å), 6.0 Ni–O (2.11 Å) and 4.0 Ta–O (2.08 Å) bonds per nm², for the two new faces together.", "The slab's two sides end in the same planes, but their atoms may lie differently, so its energy and stress are their means, and any pair of numbers has one for each.", "With a U, the d or f electrons at a face may have several states, and no other was sought.", "The slab is bare and stoichiometric. A learned potential (PET-OMat) chose its cut and starting positions, from which r²SCAN+U relaxed it, with its middle held. A reconstruction may have been missed.", "The values leave out spin–orbit coupling.", "The remaining notes are on the crystal's structure and ground state.", "In our tests on oxides of divalent Mn or Ni, the gap in r²SCAN with a U was mostly too narrow, by up to 1.8 eV.", "r²SCAN+U can choose the wrong magnetic order, or give one to a crystal that really has none."], "structure": {"cell": {"a": 5.764, "c": 7.091}, "sites": [["Ba", "1a", 0, 0, 0], ["Ba", "2d", "1/3", "2/3", 0.3387], ["Ni", "1b", 0, 0, 0.5], ["Ta", "2d", "1/3", "2/3", 0.8233], ["O", "3e", 0.5, 0, 0], ["O", "6i", 0.1715, 0.8285, 0.6751]], "relaxed_in": "r²SCAN+U (U = 2.4 eV on Ni)", "starting_structure": "a measured one from the Crystallography Open Database", "slab": {"atoms": 150, "thickness_A": 20.4, "surface_cell": {"a": 9.14, "b": 11.53, "gamma": 108.4}}}, "values": {"mean_surface_energy_J_per_m2": 1.25, "ionisation_energy_eV": [5.64, 5.61], "electron_affinity_eV": [1.66, 1.63], "ionisation_energy_hse06_eV": [6.31, 6.28], "electron_affinity_hse06_eV": [1.35, 1.32], "filled_surface_states_above_valence_top_eV": 0.25, "empty_surface_states_below_conduction_bottom_eV": 1.32, "mean_tensile_surface_stress_averaged_over_directions_N_per_m": -0.5, "outer_atoms_move_out_from_slab_middle_A": [{"O": -0.34, "Ni": -0.53}, {"O": -0.34, "Ni": -0.54}], "moment_within_spheres_of_topmost_atoms_μB": [{"Ni": 1.53}, {"Ni": 1.53}], "their_moment_within_spheres_in_the_crystal_μB": [{"Ni": 1.74}, {"Ni": 1.74}]}, "ground_state": {"method": "r²SCAN+U", "program": "dft", "energy_above_hull_meV_per_atom": 0, "magnetic_order": "antiferromagnetic"}, "run_times": {"this_property": ["The learned potential PET-OMat, first guess at the structure, which DFT may not use (30 atoms): 12 s on 4 vCPUs (AMD EPYC).", "The learned potential PET-OMat, screening and relaxations of candidate slabs, 4 runs: from 1.7 min (at most 96 atoms, 1 face) to 4.9 min (at most 200 atoms, 4 faces) on 16 vCPUs, summing to 11 min.", "r²SCAN+U relaxation in a fixed cell (60 atoms, 6 k-points, spin-polarised, cell with vacuum, 6 steps): 8 s on one H100 GPU.", "r²SCAN+U single point, 3 runs (spin-polarised): from 43 s (30 atoms, 40 k-points) to 3.3 min (60 atoms, 8 k-points, cell with vacuum) on 4 vCPUs (Intel Xeon), summing to 5.1 min.", "r²SCAN+U single point (30 atoms, 48 k-points, spin-polarised): 14 s on 16 vCPUs (AMD EPYC).", "r²SCAN+U relaxation in a fixed cell, 5 runs (spin-polarised, cell with vacuum): from 83 s (60 atoms, 6 k-points, 6 steps) to 5.3 min (150 atoms, 4 k-points, 7 steps) on 16 vCPUs (AMD EPYC), summing to 14 min.", "r²SCAN+U single point, 10 runs (spin-polarised): from 31 s (60 atoms, 3 k-points, cell with vacuum) to 8.3 min (150 atoms, 6 k-points, cell with vacuum) on 16 vCPUs, summing to 34 min.", "r²SCAN+U single point (150 atoms, 30 k-points, spin-polarised, cell with vacuum): 35 min on 32 vCPUs (AMD EPYC).", "r²SCAN+U single point with band energies, 5 runs (spin-polarised): from 11 s (30 atoms, 18 k-points, bands at 1 k-point) to 15 min (150 atoms, 6 k-points, bands at 14 k-points, cell with vacuum) on 16 vCPUs (AMD EPYC), summing to 25 min.", "HSE06 single point with band energies (30 atoms, 18 k-points, bands at 4 k-points, spin-polarised): 49 s on 16 vCPUs (AMD EPYC).", "HSE06 single point, 3 runs (spin-polarised, cell with vacuum): from 3.4 min (60 atoms, 3 k-points) to 9.4 min (90 atoms, 4 k-points) on 16 vCPUs (AMD EPYC), summing to 17 min.", "Together these used 46 vCPU-hours and 8 s of an H100.", "These runs were for 3 cuts of its faces together."]}}